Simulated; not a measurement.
{"formula": "Y2FePtC", "space_group": "P4/mmm", "property": "band gap", "method": {"name": "HSE06, without phonons or spin–orbit coupling", "program": "dft", "known_error": "In our tests HSE06 closed several narrow gaps, of up to 0.3 eV, and an optical one of 0.75 eV. A zero can also be false where the real crystal has a lower symmetry."}, "notes": ["The remaining notes are on the crystal's structure and ground state.", "r²SCAN puts the magnetic metals Cr, Fe and Co too low in energy beside many of their compounds, so one that has been made can seem unstable, most of all where that element is among its competing phases.", "r²SCAN can give a metal moments that are too large, or that the real one lacks, and can choose the wrong order."], "structure": {"cell": {"a": 4.935, "c": 3.685}, "sites": [["Y", "2e", 0, 0.5, 0.5], ["Fe", "1a", 0, 0, 0], ["Pt", "1c", 0.5, 0.5, 0], ["C", "1b", 0, 0, 0.5]], "relaxed_in": "r²SCAN", "starting_structure": "a calculated one from the Alexandria database"}, "values": {"band_gap_eV": 0.0}, "ground_state": {"method": "r²SCAN", "program": "dft", "energy_above_hull_meV_per_atom": 62, "band_gap_eV": 0.0, "band_gap_with_spin_orbit_eV": 0.0, "magnetic_order": "antiferromagnetic"}, "run_times": {"this_property": ["HSE06 single point with band energies (10 atoms, 108 k-points, bands at 12 k-points, spin-polarised): 67 s on 16 vCPUs (AMD EPYC).", "HSE06 single point (10 atoms, 108 k-points, spin-polarised): 57 s on 16 vCPUs (AMD EPYC).", "Together these used 33 vCPU-minutes."]}}